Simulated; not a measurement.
{"formula": "Mg2MnHfO6", "space_group": "R3", "property": "effective masses", "method": {"name": "r²SCAN+U without spin–orbit coupling or phonons, as the bare bands' conductivity masses, averaged over each edge's carriers at 300 K", "program": "The DFT code and BoltzTraP2 26.3.1"}, "notes": ["A carrier's mass is the harmonic mean over directions.", "The distance to the next band is the least at one k-point, among the states within 0.1 eV of the edge.", "A density-of-states mass is that of one band with both spins which would hold as many carriers.", "The moments are held in their order, which a real crystal may have lost at 300 K. Another order, even of nearly the same energy, can halve or double a heavy mass.", "These masses can depend strongly on the U, and with the same U two codes differed by a quarter in one of our tests. Real carriers in such a crystal may hop as small polarons, which are left out.", "Coordinates of k are in the reciprocal axes of the conventional cell.", "The remaining notes are on the crystal's structure and ground state.", "In our tests on oxides, the gap in r²SCAN with a U missed measured ones by 0.5 eV on average, and was about as often too wide as too narrow.", "r²SCAN+U can choose the wrong magnetic order, or give one to a crystal that really has none."], "caution": "Some of these results are doubtful; see the notes after them.", "values": {"electron_mass_mₑ": 1.7, "electron_masses_by_direction_mₑ": {"in the ab plane": 2.0, "along c": 1.3}, "electron_density_of_states_mass_mₑ": 4.7, "effective_density_of_conduction_states_at_300_K_per_cm3": 2.6e+20, "conduction_bottom_at": "zone-boundary point k = (0, 0.5, 1)", "distance_to_the_next_conduction_band_of_its_spin_eV": 0.0, "distance_to_the_conduction_bottom_of_the_other_spin_eV": 1.1, "hole_mass_mₑ": 4.0, "hole_masses_by_direction_mₑ": {"in the ab plane": 4.9, "along c": 3.0}, "hole_density_of_states_mass_mₑ": 3.4, "effective_density_of_valence_states_at_300_K_per_cm3": 1.5e+20, "valence_top_at": "Γ", "distance_to_the_next_valence_band_of_its_spin_eV": 0.06, "distance_to_the_valence_top_of_the_other_spin_eV": 0.17}, "structure": {"cell": {"a": 5.121, "c": 13.762}, "sites": [["Mg", "3a", 0, 0, 0], ["Mg", "3a", 0, 0, 0.4936], ["Mn", "3a", 0, 0, 0.7015], ["Hf", "3a", 0, 0, 0.2088], ["O", "9b", 0.0386, 0.337, 0.7715], ["O", "9b", 0.0479, 0.6784, 0.2772]], "relaxed_in": "r²SCAN+U (U = 1.7 eV on Mn)", "starting_structure": "a calculated one from the Alexandria database"}, "ground_state": {"method": "r²SCAN+U", "program": "dft", "energy_above_hull_meV_per_atom": 83, "magnetic_order": "ferromagnetic"}, "notes_on_the_results": {"on_the_method": {"known_error": "We have no test on magnets or on bands as narrow as its holes', whose masses depend strongly on the functional and the U, and whose real carriers often hop as small polarons."}}, "run_times": {"this_property": ["r²SCAN+U single point with band energies, 6 runs (10 atoms, 8×8×8 k-mesh, spin-polarised): from 10 s (bands at 1 k-point) to 29 s (bands at 320 k-points) on 16 vCPUs (AMD EPYC), summing to 2.2 min.", "BoltzTraP2, band interpolation and Boltzmann transport (10 atoms, 8 bands, 619 irreducible k-points): 15 s on 4 vCPUs (Intel Xeon).", "Together these used 36 vCPU-minutes."]}}